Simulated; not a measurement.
{"formula": "C18H18N4O10S2", "space_group": "P-1", "property": "effective masses", "method": {"name": "r²SCAN+rVV10 without spin–orbit coupling or phonons, as the bare bands' conductivity masses, averaged over each edge's carriers at 300 K", "program": "The DFT code and BoltzTraP2 26.3.1"}, "notes": ["A carrier's mass is the harmonic mean over directions.", "The distance to the next band is the least at one k-point, among the states within 0.1 eV of the edge.", "A density-of-states mass gives the effective density of states at 300 K, and can lie under the conductivity mass where a band isn't parabolic.", "Values are capped at 50 mₑ. A heavier mass is only rough, and the interpolation's noise can make it far too light.", "Coordinates of k are in the reciprocal axes of the conventional cell.", "The remaining notes are on the crystal's structure and ground state.", "In a crystal of molecules, the gap in r²SCAN+rVV10 was typically 35 to 45% narrower than by G₀W₀ in our tests."], "caution": "Some of these results are doubtful; see the notes after them.", "structure": {"cell": {"a": 5.381, "b": 9.076, "c": 10.466, "alpha": 96.99, "beta": 95.39, "gamma": 100.74}, "sites": [["C", "2i", 0.001, 0.3549, 0.0226], ["C", "2i", 0.1826, 0.5721, 0.9303], ["C", "2i", 0.1835, 0.4245, 0.9525], ["C", "2i", 0.2749, 0.6845, 0.4437], ["C", "2i", 0.2784, 0.1154, 0.5846], ["C", "2i", 0.2813, 0.7666, 0.3405], ["C", "2i", 0.2835, 0.1955, 0.4799], ["C", "2i", 0.4919, 0.7064, 0.5322], ["C", "2i", 0.4961, 0.1328, 0.6724], ["H", "2i", -0.1033, 0.1736, 0.1233], ["H", "2i", 0.1772, 0.1792, 0.0675], ["H", "2i", 0.1043, 0.6059, 0.4557], ["H", "2i", 0.107, 0.0389, 0.5992], ["H", "2i", 0.0889, 0.8768, 1.0352], ["H", "2i", 0.1132, 0.7534, 0.2714], ["H", "2i", 0.1193, 0.1841, 0.4084], ["H", "2i", 0.324, 0.6293, 0.8765], ["H", "2i", 0.3243, 0.3647, 0.9158], ["O", "2i", 0.2475, 0.9963, 0.1704], ["O", "2i", 0.2909, 0.5261, 0.6456], ["O", "2i", 0.3058, 0.886, 0.7606], ["O", "2i", 0.3287, 0.3544, 0.2768], ["O", "2i", 0.4174, 0.1217, 0.9125], ["N", "2i", -0.0017, 0.1999, 0.0466], ["N", "2i", 0.4841, 0.6207, 0.6415], ["S", "2i", 0.4902, 0.0273, 0.8051]], "relaxed_in": "r²SCAN+rVV10", "starting_structure": "a measured one from the Crystallography Open Database"}, "values": {"electron_mass_mₑ": 3.6, "electron_masses_by_direction_mₑ": {"along a": 2.1, "at 12° from b": 3.8, "at 7° from the normal to the ab plane": 11}, "electron_density_of_states_mass_mₑ": 3.1, "effective_density_of_conduction_states_at_300_K_per_cm3": 1.4e+20, "conduction_bottom_at": "zone-boundary point k = (0.5, −0.5, 0)", "distance_to_the_next_conduction_band_eV": 0.23, "hole_mass_mₑ": 6.7, "hole_masses_by_direction_mₑ": {"along [110]": 2.5, "at 22° from a": 20, "normal to the ab plane": "over 50"}, "hole_density_of_states_mass_mₑ": 7.8, "effective_density_of_valence_states_at_300_K_per_cm3": 5.5e+20, "valence_top_at": "Γ", "distance_to_the_next_valence_band_eV": 0.03}, "ground_state": {"method": "r²SCAN+rVV10", "program": "dft", "energy_above_hull_meV_per_atom": 325, "magnetic_order": "none"}, "notes_on_the_results": {"notes": ["Holes, whose edge lies at Γ: 2.53 mₑ along [110], 19.8 at 22° from a and 530 normal to the ab plane, with a harmonic mean of 6.71. Their density-of-states mass, with all bands and valleys, is 7.80 mₑ. At the edge's own wavevector, the next band lies 0.42 eV lower. Among the states within 0.1 eV of the edge, that vertical distance falls to about 0.03 eV.", "HSE06 puts the valence top at zone-boundary point k = (0.5, 0, −0.5), so the holes' masses may differ from these.", "The remaining notes are on the crystal's structure and ground state.", "Its volume ends 5% smaller than in the measured structure from which it began. The calculation leaves out thermal and zero-point expansion."], "on_the_method": {"known_error": "We have no test on crystals of molecules or on bands as narrow as its electrons' and holes', whose masses depend strongly on the functional, and whose real carriers often hop as small polarons."}}, "run_times": {"this_property": ["r²SCAN+rVV10 single point with band energies, 4 runs (52 atoms, 20 k-points): from 9 s (bands at 58 k-points) to 60 s (bands at 295 k-points) on 16 vCPUs, summing to 2.6 min.", "BoltzTraP2, band interpolation and Boltzmann transport (52 atoms, 7 bands, 313 irreducible k-points): 2 s on 4 vCPUs (Intel Xeon).", "Together these used 43 vCPU-minutes."]}}